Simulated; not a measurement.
{"formula": "SrVTeO6", "space_group": "P-31c", "property": "band gap and magnetic moments under pressure", "method": {"name": "r²SCAN, from cells of slightly less and more volume with the shape and atoms relaxed, at 0 K", "program": "dft", "known_error": "In our tests of r²SCAN on nine mostly stiff crystals without moments, the gap's dE/d ln V was on average 1.0 eV from the measured one and its dE/dP 7 meV per GPa, though a soft crystal's error per GPa can be many times that, and those tests say nothing of a magnet's slopes."}, "notes": ["The slopes leave out spin–orbit coupling, which can change them.", "The remaining notes are on the crystal's structure and ground state.", "r²SCAN can choose the wrong magnetic order, or give one to a crystal that really has none."], "caution": "Some of these results are doubtful; see the notes after them.", "values": {"gap_slope_with_pressure_meV_per_GPa": -2.3, "gap_slope_with_log_volume_eV": 0.21, "least_direct_gap_slope_with_log_volume_eV": 0.2, "log_moment_slope_with_log_volume": 0.18, "hydrostatic_bulk_modulus_GPa": 92.3}, "structure": {"cell": {"a": 5.165, "c": 10.699}, "sites": [["Sr", "2b", 0, 0, 0], ["V", "2c", "1/3", "2/3", 0.25], ["Te", "2d", "2/3", "1/3", 0.25], ["O", "12i", 0.0004, 0.3881, 0.6487]], "relaxed_in": "r²SCAN", "starting_structure": "a calculated one from the Alexandria database"}, "ground_state": {"method": "r²SCAN", "program": "dft", "energy_above_hull_meV_per_atom": 22, "band_gap_eV": 0.89, "band_gap_with_spin_orbit_eV": 0.89, "magnetic_order": "antiferromagnetic"}, "notes_on_the_results": {"notes": ["With 2% less and more volume (steps of 0.02 in ln V), and the shape and atoms relaxed, in the same magnetic order, the pressure changes by +1.93 and −1.76 GPa, which is a bulk modulus of 92.3 GPa. Each 1% of volume changes a by 0.16% and c by 0.68%.", "The r²SCAN gap changes by −4 meV when squeezed and by +5 meV when stretched, so dE/d ln V is 0.21 eV and dE/dP is −2.3 meV per GPa.", "The least direct gap changes by −3 meV when squeezed and by +5 meV when stretched, so its dE/d ln V is 0.20 eV and its dE/dP is −2.1 meV per GPa.", "The integral of the spin density's size, which is 0.13 μB per atom, changes by −0.35% when squeezed and by +0.36% when stretched, so d ln m/d ln V is 0.18.", "A slope of under 1 eV in the volume is within the method's error, so even its sign is unsure.", "The remaining notes are on the crystal's structure and ground state.", "Without a U, the gap in r²SCAN of a compound with moments on an open d shell can be several times too narrow."]}, "run_times": {"this_property": ["r²SCAN relaxation in a fixed cell, 7 runs (36 atoms, 90 k-points, spin-polarised): from 33 s (1 step) to 2.0 min (7 steps) on 16 vCPUs (AMD EPYC), summing to 9.9 min.", "r²SCAN single point with band energies, 3 runs (36 atoms, 90 k-points, spin-polarised): from 46 s (bands at 28 k-points) to 71 s (bands at 57 k-points) on 16 vCPUs (AMD EPYC), summing to 2.8 min.", "Together these used 3.4 vCPU-hours."]}}